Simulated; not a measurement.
{"formula": "SrIrCl6", "space_group": "C2/c", "property": "lattice thermal conductivity", "of": {"temperature_K": 600}, "method": {"name": "the phonons' Boltzmann equation with three-phonon, four-phonon and isotope scattering but none by electrons or spins, and wave-like tunnelling between branches, on forces from r²SCAN+rVV10", "program": "The DFT code, phono3py 4.13 and FourPhonon 1.3, with our own scripts for the force constants", "known_error": "In our tests near 300 K, some in PBEsol, crystals that were too anharmonic for this method or had imaginary modes came out at 0.3 to 4 times the measured value."}, "notes": ["The crystal is taken as perfectly ordered, and any mixing of its elements on one kind of site, as in a solid solution, would usually lower the conductivity, and greatly if their masses differ widely.", "The forces are those of the ferromagnetic state that was calculated, at 0 K. Heat that the spins carry is left out, and so is their scattering of phonons. That scattering would lower the lattice's part, above all where the spins are disordered. In r²SCAN+rVV10 the crystal has no gap, or one of under 0.1 eV. Heat that electrons carry, which is most of a good metal's, is left out, and so is their scattering of phonons. In our test, InAs, InSb and black phosphorus, whose calculated gaps are under 0.1 eV, came within 13% of their measured conductivities. Cu, TiC and θ-TaN came within 15% of the lattice's part in published calculations that have that scattering, but W was 4 times as high. Al was about 2 to 3.5 times as high as published even without it. TiN, HfN, TaC and NbC, which were checked for their high values, were 4 to 9 times as high as published lattice parts.", "An element's sites are numbered in the order in which the structure lists them.", "The supercells' electrons are smeared by 0.2 eV, which weakens any anomaly that comes from the Fermi surface.", "Wavevectors q are in the reciprocal axes of the conventional cell.", "The values leave out spin–orbit coupling.", "The remaining notes are on the crystal's structure and ground state.", "Without a U, r²SCAN+rVV10 can turn an insulating oxide or halide with moments into a metal.", "The magnetic orders were compared without spin–orbit coupling, which is strong on Ir, and can change which is lowest.", "r²SCAN+rVV10 can give a metal moments that are too large, or that the real one lacks, and can choose the wrong order."], "caution": "Some of these results are doubtful; see the notes after them.", "structure": {"cell": {"a": 9.258, "b": 8.09, "c": 10.399, "beta": 94.68}, "sites": [["Sr", "4e", 0, 0.525, 0.25], ["Ir", "4c", 0.25, 0.25, 0], ["Cl", "8f", 0.0218, 0.1738, 0.9173], ["Cl", "8f", 0.1813, 0.4729, 0.503], ["Cl", "8f", 0.1857, 0.2131, 0.2117]], "relaxed_in": "r²SCAN+rVV10", "starting_structure": "a guess, made by putting other elements into another crystal's structure, and relaxing or resizing it with learned potentials"}, "values": {"conductivity_W_per_m_K": null}, "ground_state": {"method": "r²SCAN+rVV10", "program": "dft", "energy_above_hull_meV_per_atom": 0, "magnetic_order": "ferromagnetic", "kind_of_order_is_decided_in_this_method": false}, "notes_on_the_results": {"notes": ["The conductivity isn't settled, since at 600 K the calculated widths of its phonons are on average 11.8% of their frequencies, and we trust this perturbation theory only up to 8%. The fitted force constants give no imaginary phonon.", "The solution itself came to 0.44 W/(m K), as a mean over directions. That and the figures below may be far off, and count as no values. In our tests, crystals that were too anharmonic mostly came out at 0.4 to 0.9 times their measured conductivities, but CuI at 4 times. The force constants were fitted to the forces in 86 randomly displaced supercells, without the long-range forces of Born charges, which need a gap.", "By direction, the solution came to 0.42 W/(m K) along a, 0.36 along b and 0.53 along c.", "The heat capacity is 1.67 MJ/(m³ K). In displacements as large as classical thermal motion's, the cubic forces are 25% of the harmonic ones. The strongest bonds set that figure, which says little of a loosely held atom. Over all the modes, most of which carry little heat, the phonons' widths are on average 11.8% of their frequencies. Four-phonon collisions make 23% of the scattering of those that carry the heat.", "Half of the heat is carried by phonons below 28 cm⁻¹, and nine tenths below 59, in a spectrum that reaches 355 and whose widest gap runs from 221 to 290. Half is carried by free paths of over 6.1 nm, in modes that hold 0.58% of the heat capacity. Half is carried by phonons that are faster than 1.8 km/s, and half by those that live longer than 3.0 ps. These medians follow whichever modes still carry the heat, so more scattering can raise them.", "By frequency, in steps of 20 cm⁻¹ from zero, the shares of the heat are 32, 42, 16, 2, 1, 0, 1 and 0%, with 5% above 160. By branch, counted from the lowest at each wavevector, the first 6 carry 26, 25, 24, 6, 6 and 2%, and the other 42 together 9%.", "These are the 8 modes with the largest shares of the heat on this mesh of 490 wavevectors, each with its number of equivalent wavevectors, its frequency, speed and lifetime, and their joint share: branch 3 at q = (0, 0, 1/5), ×2, 23 cm⁻¹, 3.5 km/s, 12 ps, 5.1%; branch 1 at q = (1/7, 0, 0), ×2, 9 cm⁻¹, 2.3 km/s, 21 ps, 2.9%; branch 2 at q = (0, 0, 1/5), ×2, 12 cm⁻¹, 1.9 km/s, 22 ps, 2.7%; branch 3 at q = (0, 1/7, 1/5), ×4, 28 cm⁻¹, 3.0 km/s, 5.2 ps, 2.6%; branch 2 at q = (1/7, 1/7, 0), ×4, 14 cm⁻¹, 2.2 km/s, 10 ps, 2.6%; branch 1 at q = (0, 0, 1/5), ×2, 10 cm⁻¹, 2.0 km/s, 12 ps, 1.7%; branch 3 at q = (0, 1/7, 0), ×2, 14 cm⁻¹, 2.4 km/s, 9.5 ps, 1.6%; branch 1 at q = (0, 1/7, 0), ×2, 10 cm⁻¹, 1.7 km/s, 18 ps, 1.6%. The modes nearest Γ also stand for the longer waves that the mesh misses, so their shares, and those of the lowest frequencies, depend on the mesh. The four-phonon rates are sampled at random, so the lifetime and share of a mode that is scattered mostly that way can be far off.", "It would be 20% higher without four-phonon scattering, the same with one isotope of each element, and the same by relaxation times, which treat every collision as resisting the flow. Tunnelling between modes gives 40% of it, or 0.17 W/(m K), which is left out of the shares of the heat above. Our own correction for the longest sound waves, which phono3py's mesh samples poorly, gives 10% of the conductivity. In grains of 100 nm, whose walls scatter every phonon, it is 0.41 W/(m K), or 93% as much. That includes 0.18 W/(m K) of tunnelling, which was calculated again with the walls' scattering added to the modes' widths. Of the heat in those grains, tunnelling aside, half is carried below 29 cm⁻¹ and nine tenths below 64, and the lowest three branches carry 74%. With tunnelling, the conductivity within such a grain is 0.39 W/(m K) along a, 0.34 along b and 0.48 along c. Tunnelling isn't calculated again for the mean values without four-phonon scattering and with one isotope of each element, but is held at 0.17 W/(m K).", "By the fitted force constants, the lowest optical mode at Γ is 45 cm⁻¹, moving the atoms mostly along b, with 52% of its kinetic energy on Ir and 45% on Cl (17% on Cl2 and 16% on Cl1); and the lowest mode of the waves that double the cell, at q = (0, 0, 1/2), is 24 cm⁻¹, moving the atoms mostly along a, with 45% of its kinetic energy on Cl (17% on Cl1 and 15% on Cl3), 36% on Ir and 19% on Sr. Under 40 cm⁻¹ the fit can be off by tens of cm⁻¹, and can hide a weak instability. A mode can be low because its atoms are heavy, so these shares needn't show which atom is held most loosely.", "At 600 K its phonons are strongly damped. Heat then also shifts their frequencies, which is left out, and can change the value by a third or more.", "A separate calculation of its harmonic spectrum, by frozen waves, found no imaginary mode at its own wavevectors.", "The remaining notes are on the crystal's structure and ground state.", "The magnetic order is undecided, since the lowest states are too close to rank with confidence."]}, "run_times": {"this_property": ["Drawing of randomly displaced supercells: 1 s on 4 vCPUs (Intel Xeon).", "r²SCAN+rVV10 single point, 90 runs (spin-polarised): from 39 s (48 atoms, 18 k-points) to 9.5 min (80 atoms, 48 k-points) on 16 vCPUs (Intel Xeon), summing to 2.8 h.", "phono3py and FourPhonon, phonon Boltzmann transport with three-phonon scattering and randomly sampled four-phonon processes, after a fit of force constants to given forces (16 atoms, 490 three-phonon q-points): 8.4 min on 16 vCPUs (Intel Xeon).", "Together these used 48 vCPU-hours."]}}